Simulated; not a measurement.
{"formula": "Ge", "crystal": "Ge", "space_group": "Fd-3m", "property": "how much a point defect lowers the lattice thermal conductivity", "of": {"defect": "Zn on Ge's site", "site": "8a (0.125, 0.125, 0.125)", "charge": -1, "unpaired_electrons": 1, "masses_amu": {"Zn": 65.4, "Ge": 72.6}, "1e20_per_cm3_as_percent_of_the_atoms": 0.23}, "method": {"programs": "VASP 6.6.1, with our own scripts for the relaxations and force constants", "steps": ["The defect's spin and starting structure were taken from a separate search of ours in VASP, among several structures.", "The aim was to relax it in r²SCAN in supercells of 64 and 216 sites, and in HSE06 and PBEsol in 64, in a uniform background charge, and to take its force constants from moving the nearby atoms by ±0.02 Å, for its scattering of phonons. The runs have a cutoff of 420 eV and one k-point, away from Γ, but for r²SCAN's relaxation in the small supercell, which has 4 symmetric ones."], "sites_in_the_supercells": {"small": 64, "large": 216}}, "no_result": "Relaxed in r²SCAN, in the small supercell with 4 symmetric k-points, its highest filled level lies only 0.03 eV below the lowest empty one of that spin. Its vibrations would then mix those levels, which force constants don't describe.", "structure": {"host": {"cell_in_Å": {"r²SCAN": {"a": 5.68}, "HSE06": {"a": 5.675}, "PBEsol": {"a": 5.701}}, "sites_in_r²SCAN": [["Ge", "8a", 0.125, 0.125, 0.125]], "origin_choice": 2, "starting_structure": "a measured one from the Crystallography Open Database"}}, "notes": ["VASP prints its BRMIX warning once in a charged cell's first, rough run, since that starts from neutral atoms' density. That one is harmless."], "run_times": ["r²SCAN relaxation in VASP (64 atoms): 1,126 s on 32 vCPUs (AMD EPYC)."]}